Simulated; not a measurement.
{"formula": "MgHf3Ir4", "space_group": "R-3m", "property": "Mössbauer parameters", "of": {"nucleus": "193Ir"}, "method": {"name": "r²SCAN", "program": "dft", "known_error": "These runs use the DFT code's usual PAW data, as the ground state did."}, "notes": ["The hyperfine field rests on the calculated magnetic order, leaves out its orbital and dipolar parts, which can be as large, and isn't given as a value. It has hardly been tested at this nucleus, and may be several times off.", "Spin–orbit coupling is left out, which can move the gradients at and beside Hf and Ir. In our tests it moved some heavy elements' by next to nothing, and Bi's in Bi₂Se₃ by over half.", "The gradients are those of the magnetic state, whose order, uneven filling of the orbitals or slight distortion can give a site a gradient or an asymmetry that the structure's symmetry forbids.", "The remaining notes are on the crystal's structure and ground state.", "The magnetic orders were compared without spin–orbit coupling, which is strong on Ir, and can change which is lowest."], "caution": "The crystal's structure or ground state is in some doubt; see the notes after the results.", "values": {"sites": {"Ir1": {"isomer_shift_mm_per_s": 0.92, "quadrupole_splitting_mm_per_s": -0.16, "Vzz_1e21_V_per_m2": -1.05, "asymmetry": 0, "Vzz_axis": "along c (along its bonds to Hf and Mg)", "contact_hyperfine_field_T": null}, "Ir2": {"isomer_shift_mm_per_s": 1.14, "quadrupole_splitting_mm_per_s": 0.65, "Vzz_1e21_V_per_m2": 4.21, "asymmetry": 0, "Vzz_axis": "along c (towards a neighbouring Hf)", "contact_hyperfine_field_T": null}}, "mean_isomer_shift_mm_per_s": 1.03}, "structure": {"cell": {"a": 4.578, "c": 22.417}, "sites": [["Mg", "3a", 0, 0, 0], ["Hf", "3b", 0, 0, 0.5], ["Hf", "6c", 0, 0, 0.2545], ["Ir", "6c", 0, 0, 0.1282], ["Ir", "6c", 0, 0, 0.3782]], "relaxed_in": "r²SCAN", "starting_structure": "a calculated one from the Alexandria database"}, "ground_state": {"method": "r²SCAN", "program": "dft", "energy_above_hull_meV_per_atom": 55, "magnetic_order": "ferromagnetic", "kind_of_order_is_decided_in_this_method": false}, "notes_on_the_results": {"notes": ["The parameters are for atoms at rest. Velocities are for the γ ray of 73 keV. The splitting has the sign of eQVzz, for the ground level's tabulated quadrupole moment Q of +751 mb (Stone, IAEA, INDC(NDS)-0833, 2021). A site's number counts its element's sites in the structure's order.", "At Ir1 the calculation gives a contact hyperfine field of +104.8 T, counted as positive along the crystal's net spin moment.", "At Ir2 the calculation gives a contact hyperfine field of +136.2 T, counted as positive along the crystal's net spin moment.", "By Löwdin's projections in the DFT code, Ir1's d orbitals hold 8.04 electrons, and dxy + dx²−y² − (dxz + dyz)/2 − dz² is −0.06, with z along the axis of Vzz; Ir2's d orbitals hold 8.14 electrons, and dxy + dx²−y² − (dxz + dyz)/2 − dz² is +0.07, with z along the axis of Vzz. These counts move charge from anions to cations, so they compare only between sites with like neighbours, and to about 0.03 electron. A positive imbalance makes Vzz more positive, but uneven p orbitals, which aren't counted, often outweigh it.", "The isomer shift is against Ir metal, from the density at the nucleus by a straight line that is fitted to the measured shifts of 7 sites. So few sites make the known error itself unsure, and five of them are complex ions, which we calculated in salts of our own choice.", "The remaining notes are on the crystal's structure and ground state.", "The magnetic order is undecided, since the lowest states are too close to rank with confidence. DFT often gives a metal weak moments that the real one lacks, so this one's may not be real."]}, "run_times": {"this_property": ["r²SCAN single point with electric field gradients (8 atoms, 2,916 k-points, spin-polarised): 1.7 min on 16 vCPUs (Intel Xeon).", "r²SCAN single point with electric field gradients on a coarser k-mesh as a check (8 atoms, 1,372 k-points, spin-polarised): 97 s on 16 vCPUs (Intel Xeon).", "r²SCAN single point (8 atoms, 864 k-points, spin-polarised): 37 s on 16 vCPUs (AMD EPYC).", "Together these used 63 vCPU-minutes."]}}